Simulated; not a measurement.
{"property": "capture of carriers at a defect's level", "host": "rutile SnO₂", "formula": "SnO2", "space_group": "P4_2/mnm", "defect": "Cd on a site of Sn", "symbol": "Cd_Sn", "level": "(+1/0)", "method": "Every value is calculated by DFT, and not measured, in our plane-wave PAW DFT code. Each is under its method's name: the screened hybrid HSE06; DD-r²SCAN, which is r²SCAN with a share of 1/ε∞ = 0.243 of unscreened exact exchange; the middle-range hybrid HISS; or plain r²SCAN, whose gap is too narrow. The cell has 120 sites, on r²SCAN's lattice, with one mean-value k-point and smooth cutoffs centred on 510 eV (HSE06 and HISS) and 540 eV (DD-r²SCAN and r²SCAN). Each charge's start came from a search of many sites, shapes and spins in r²SCAN and HSE06. HSE06 relaxed those starts. To find two states that a downhill path joins, one charge's structure is then given the other charge and relaxed. Each method relaxed both states at those spins, and followed each along the line through the minima, with closed shells kept unpolarised. Lower electronic states were searched for at both minima's structures, and not at the other points. The points take a looser SCF tolerance than the default, which moved a test's energy by under 0.2 meV. Where the carrier leaves its orbital on the defect, the difference of the two curves is extended as a straight line. Levels have Kumagai and Oba's correction (Phys. Rev. B 89, 195205), and count from that method's own band edges. The ions beyond the cell are added, as a second vibration that a point charge displaces, to the relaxation energies, Huang–Rhys factors, light, barriers and cross-sections. Cross-sections follow Alkauskas, Yan and Van de Walle (Phys. Rev. B 90, 075202), on each method's anharmonic curves. All take HSE06's electron–phonon coupling with the bands within 26 meV of the edge, uncorrected for the cell's charge, and a point charge's Sommerfeld factor at HSE06's harmonic mean mass. That analysis is by our own code. There is no spin–orbit coupling, dispersion term, vibrational entropy or narrowing of the gap by vibrations.", "lab_check": {"result": "This kind missed most of the marks that were set before it was compared with measurements. Only its levels passed. The figures are HSE06's, mostly for Si, Ge and GaN, and no gate oxide or silicon nitride was checked.", "levels": "Passed in HSE06 and DD-r²SCAN, and missed in the other two. 55 of 57 were found, and missed by 0.13 eV on average (10% of the gap), and by up to 0.67. DD-r²SCAN's missed by 0.13, HISS's by 0.18 and r²SCAN's by 0.28. Differences within a host missed by 0.14 eV, which is 90% of their mean size, though those over 0.2 eV had the right sign in 93% of pairs. The only three in oxides (Ga₂O₃ and ZnO) were all about 0.4 eV too shallow (34 to 71% of their depth). HSE06's gaps of GaN and AlN are 8% too narrow, and the other hybrids' 5 to 16% too wide. Oxides' gaps may be further off.", "relaxation_energies": "Missed. 20 were too large by 0.17 eV on average (53% of the measured mean), as an offset and not a factor, and the other hybrids' were larger still. In GaN about 0.07 eV of that comes from how the measured ones are defined. Changes within a host were good to 28%, and those over 0.1 eV had the right sign in 96% of pairs. Ten phonon energies were 37% too low, largely as they leave out the ions beyond the cell.", "light": "Missed. All 16 energies were too low, by 0.45 eV on average (17%; DD-r²SCAN's missed by 12% and HISS's by 11%) and by up to 1.3 in ZnO, though changes over 0.2 eV within a host all had the right sign. Ten widths in GaN were within 11% on average, but their order was unreliable.", "cross_sections": "Missed badly. 30 of 44 got a value. The 16 that release under three times their relaxation energy were off by a median factor of 10, and by up to 10⁵. The other 14 were off by a median factor of about 6,000, and by up to 10¹⁰ or more, nearly all too low, as were all 7 at attractive centres.", "barriers": "Missed. The cross-sections' own had a value for only 11, which missed by 0.02 eV on average, or as much as their size. Of the 16 classical barriers on the curves, 8 were under 0.1 eV, and the rest were 0.12 to 2.3 eV. So a high barrier or a small cross-section here doesn't show that the real capture is slow."}, "known_error": "A random sample, of 69 levels of 25 defects, was repeated in HSE06 in a cell about twice as large, at one k-point. In gaps over 2 eV the levels moved by 0.3% of the gap on average, the relaxation energies by 1.5% of their mean and the barriers by 5% of theirs. In narrower gaps those were 1.3%, 7% and 27%, the last mostly in a few cases. Cross-sections typically moved under twofold, but at worst by over 10⁵ (in Ge). By the later, fuller set of those repeats, about one in nine distances between the minima, and one in seven Huang–Rhys factors, moved by 10% or more. Searching 26 crossings in all coordinates changed their barriers by about 20% of their mean, and lowered 5 by over 0.1 eV. In a small cell, VASP's HSE06 repeated 172 sums of the two relaxation energies to 0.3% of their mean in the wider gaps, and to 0.5% in the narrower. In one more it ended in another electronic state, and was 55% higher. A barrier that rests on an extended curve is rough. Searching 47 defects again, with three times the random moves, found a state that was over 0.1 eV lower at 5 of their 154 stable charges (3%), all in oxides.", "definitions": "Q is the mass-weighted distance along the straight line from the higher charge's minimum (x = 0) to the lower's (x = 1). A charge's relaxation energy is its energy at the other's structure above its own minimum. Its phonon energy is from the cell's curvature along Q about that minimum, and its Huang–Rhys factor counts the phonons in its relaxation. A barrier on the curves is the least classical energy at which the two states meet, with the carrier at its band's edge. Tunnelling or a crossing off the line can make a real activation energy far lower, and a repulsive centre's field adds to it. Marcus's is (released − λ)²/4λ, for the mean relaxation energy λ, where the two are within twofold. A capture is inverted if it releases more than the final charge's relaxation energy. Light's energies are vertical ones, between the level and that band's edge. They're given where they lie in the gap and both charges keep the carrier on the defect, and don't show that it glows. A width is at half height, for a Gaussian. It takes one vibration along the line for all those in the cell, and so is narrower than they would give wherever soft and stiff ones both take part. A cross-section is for direct capture by many phonons alone, into one final structure, and is the coefficient over √(3kT/m), with the density-of-states mass. It leaves out capture through excited or hydrogen-like states, other vibrations, Auger capture and light, so a real one can be far larger. The carrier is taken to be in its band, though many oxides trap holes by themselves. A host's atom between the sites, with an empty site beside it, has sometimes just swung aside by about 1 Å, with its bonds whole. A small v is a vacancy.", "notes_with_values_in_HSE06_unless_they_name_another_method": ["Some of these results are doubtful; see the notes after them."], "band_gap_eV": {"HSE06": 2.86, "DD-r²SCAN": 3.99, "HISS": 4.05, "r²SCAN": 1.78}, "level_above_valence_band_eV": {"HSE06": 0.54, "DD-r²SCAN": 0.95, "HISS": 0.81}, "distance_between_the_minima_u½Å": {"HSE06": 1.25, "DD-r²SCAN": 1.25, "HISS": 1.28}, "longest_move_of_an_atom_Å": {"HSE06": 0.07, "DD-r²SCAN": 0.08, "HISS": 0.08}, "part_of_each_relaxation_energy_from_ions_beyond_the_cell_eV": 0.28, "states": [{"charge": 1, "net_spin_μB": 3, "structure_in_HSE06": "One Cd lies on a 6-fold site of Sn, with 6 O at 2.11 to 2.31 Å.", "relaxation_energy_eV": {"HSE06": 0.59, "DD-r²SCAN": 0.63, "HISS": 0.66}, "phonon_energy_meV": {"HSE06": 41, "DD-r²SCAN": 43, "HISS": 45}, "Huang_Rhys_factor": {"HSE06": 11.0, "DD-r²SCAN": 12.0, "HISS": 12.0}}, {"charge": 0, "net_spin_μB": 2, "structure_in_HSE06": "One Cd lies on a 6-fold site of Sn, with 6 O at 2.17 to 2.31 Å.", "relaxation_energy_eV": {"HSE06": 0.65, "DD-r²SCAN": 0.69, "HISS": 0.74}, "phonon_energy_meV": {"HSE06": 45, "DD-r²SCAN": 47, "HISS": 48}, "Huang_Rhys_factor": {"HSE06": 12.0, "DD-r²SCAN": 12.0, "HISS": 13.0}}], "electron_capture": {"reaction": "Cd_Sn(+1) + e⁻ → Cd_Sn(0)", "centre": "attractive", "energy_released_eV": {"HSE06": 2.32, "DD-r²SCAN": 3.04, "HISS": 3.24}, "barrier_rests_on_an_extended_curve_in": "HSE06 and DD-r²SCAN", "Marcus's_barrier_eV": {"HSE06": 1.17, "DD-r²SCAN": 2.15, "HISS": 2.29}, "emitted_light_eV": {"HSE06": 1.67, "DD-r²SCAN": 2.35, "HISS": 2.5}, "its_width_at_0_K_eV": {"HSE06": 0.47, "DD-r²SCAN": 0.49, "HISS": 0.51}, "absorbed_light_that_frees_the_carrier_eV": {"DD-r²SCAN": 3.66, "HISS": 3.9}, "doubts_on_the_cross_section": "In HSE06 the capture releases over three times its relaxation energy, where one vibration gives far too little, and other routes usually take over. An attractive centre often captures much faster through its hydrogen-like states.", "direct_multiphonon_cross_section_at_300_K_cm²": {"HSE06": 9.5e-24, "DD-r²SCAN": "under 1e-24", "HISS": "under 1e-24"}, "in_HSE06": {"coupling_eV_per_u½Å": 0.006, "coupling_taken_at": "Cd_Sn(0)", "Sommerfeld_factor_at_300_K": 7.0, "coefficient_at_300_K_cm³_per_s": 2.3e-16, "cross_section_cm²": {"150 K": 2.3e-24, "450 K": 7.6e-23}, "its_activation_energy_near_300_K_eV": 0.1}}, "hole_capture": {"reaction": "Cd_Sn(0) + h⁺ → Cd_Sn(+1)", "centre": "neutral", "energy_released_eV": {"HSE06": 0.54, "DD-r²SCAN": 0.95, "HISS": 0.81}, "barrier_on_the_curves_eV": {"HSE06": 0.0, "DD-r²SCAN": 0.05, "HISS": 0.01}, "Marcus's_barrier_eV": {"HSE06": 0.0, "DD-r²SCAN": 0.03, "HISS": 0.0}, "emitted_light_eV": {"DD-r²SCAN": 0.33, "HISS": 0.15}, "absorbed_light_that_frees_the_carrier_eV": {"HSE06": 1.19, "DD-r²SCAN": 1.64, "HISS": 1.55}, "direct_multiphonon_cross_section_at_300_K_cm²": {"HSE06": 1.5e-16, "DD-r²SCAN": 6.3e-17, "HISS": 1.4e-16}, "its_range_among_the_hybrids_in_decades": 0.4, "in_HSE06": {"coupling_eV_per_u½Å": 0.0061, "coupling_taken_at": "Cd_Sn(+1)", "Sommerfeld_factor_at_300_K": 1.0, "coefficient_at_300_K_cm³_per_s": 1.5e-09, "cross_section_cm²": {"150 K": 2.4e-16, "450 K": 1.1e-16}, "its_activation_energy_near_300_K_eV": -0.02}}, "agreement_between_methods": {"the_level_lies": {"in the gap's lower half": "HSE06, DD-r²SCAN and HISS"}, "the_lower_barrier_on_the_curves_is": {"the hole's": "HSE06, DD-r²SCAN and HISS"}, "the_electron's_capture_is": {"inverted": "HSE06, DD-r²SCAN and HISS"}, "the_hole's_capture_is": {"not inverted": "HSE06", "inverted": "DD-r²SCAN and HISS"}, "range_of_λ_among_the_hybrids_as_percent_of_its_mean": 12}, "atoms_in_HSE06": {"orbital_that_takes_the_carrier": "By Löwdin's projections at x = 0.5 and one k-point, which can make like atoms differ, it has 17% on O3 (mostly p), 16% on O4 (mostly p), 16% on O1 (mostly p), 16% on O2 (mostly p) and 12% on Cd1 (mostly d), and 4% on the half of the atoms that is furthest from the defect.", "bonds_and_near_distances_that_change_most_Å_from_+1_to_0": ["O4–Cd1 2.143 → 2.214", "O3–Cd1 2.142 → 2.214", "Sn2–O3 2.057 → 1.997", "Sn1–O4 2.056 → 1.997", "O2–Cd1 2.113 → 2.172", "O1–Cd1 2.112 → 2.170"], "columns": "atom | place at x = 0, in Å from the defect's middle | move to x = 1, in Å | moments at x = 0 and 1, in μB | Bader charges likewise", "nearest_atoms": ["Cd1 | 0.00 0.00 0.00 | 0.00 0.00 0.00 | 0.16 0.02 | 1.49 1.40", "O1 | -1.48 -1.51 -0.01 | -0.05 -0.04 0.00 | 0.18 0.01 | -1.19 -1.28", "O2 | 1.47 1.51 0.01 | 0.05 0.03 0.00 | 0.18 0.01 | -1.19 -1.29", "O5 | 1.04 -0.98 -1.81 | -0.01 0.00 -0.01 | 0.83 0.84 | -0.76 -0.75", "O6 | -1.01 1.00 1.81 | 0.02 0.00 0.01 | 0.84 0.85 | -0.75 -0.75", "Sn1 | 2.39 -2.39 1.60 | -0.01 0.01 0.02 | 0.00 0.00 | 2.63 2.63", "Sn2 | -2.40 2.39 -1.59 | 0.01 -0.01 -0.02 | 0.00 0.00 | 2.63 2.63"]}, "curves_in_HSE06": {"columns": "x | Q in u½Å | the cell's energy in eV above its own minimum, of Cd_Sn(+1) | of Cd_Sn(0). Brackets mark a point that the curve leaves out, as one charge's electrons are changing their state there or before it, and a dash one that wasn't obtained.", "points": ["-2.85 | -3.57 | 2.609 | –", "-2.10 | -2.63 | 1.403 | –", "-1.38 | -1.72 | 0.601 | (1.351)", "-0.67 | -0.84 | 0.141 | 1.002", "0.00 | 0.00 | 0.000 | 0.367", "0.25 | 0.31 | 0.020 | 0.208", "0.50 | 0.63 | 0.078 | 0.093", "0.75 | 0.94 | 0.176 | 0.023", "1.00 | 1.25 | 0.311 | 0.000", "1.61 | 2.02 | 0.800 | 0.143", "2.25 | 2.82 | (1.300) | 0.605", "2.90 | 3.63 | – | 1.406", "3.57 | 4.47 | – | 2.608"]}, "host_crystal": {"primitive_cell_Å": ["0.0000 0.0000 3.2007", "4.7596 0.0000 0.0000", "0.0000 4.7596 0.0000"], "supercell_matrix": [[-2, 2, -1], [2, -1, -2], [-2, -2, 1]], "nearest_image_Å": 12.4, "means_over_directions_in_r²SCAN": {"optical_permittivity": 4.12, "static_permittivity": 11.2, "mean_longitudinal_optical_phonon_meV": 79}, "masses_of_one_band_and_valley_in_HSE06": {"electron": {"density_of_states": 0.23, "harmonic_mean": 0.23}, "hole": {"density_of_states": 1.4, "harmonic_mean": 1.4}}}, "notes_on_the_results": {"notes_with_values_in_HSE06_unless_they_name_another_method": ["This Cd_Sn(0) lies 0.20 eV above the lowest that was found at that charge, and so is metastable. The level between the two charges' lowest states is at 0.34 eV from the valence band's edge.", "In r²SCAN a carrier spread over the cell on relaxing, so there are no values."]}, "run_times": ["HSE06 relaxation and search for lower electronic states in our DFT code, 4 runs (120 atoms): 21 to 59 s each on one H100.", "HSE06 in our DFT code: both charges' relaxations, the points of both curves, and the searches for lower electronic states (120 atoms): 315 s on one H100.", "HSE06 relaxation of the perfect supercell, and band edges in the primitive cell, in our DFT code (120 atoms): 16 s on one H200.", "HSE06 electron–phonon couplings with the band edges in our DFT code (120 atoms): 158 s on one H100.", "DD-r²SCAN in our DFT code: both charges' relaxations, the points of both curves, and the searches for lower electronic states (120 atoms): 324 s on one H100.", "DD-r²SCAN relaxation of the perfect supercell, and band edges in the primitive cell, in our DFT code (120 atoms): 12 s on one H200.", "HISS in our DFT code: both charges' relaxations, the points of both curves, and the searches for lower electronic states (120 atoms): 282 s on one H100.", "HISS relaxation of the perfect supercell, and band edges in the primitive cell, in our DFT code (120 atoms): 22 s on one H200.", "r²SCAN in our DFT code: both charges' relaxations, the points of both curves, and the searches for lower electronic states (120 atoms): 684 s on 32 vCPUs (AMD EPYC 9755).", "r²SCAN relaxation of the perfect supercell, and band edges in the primitive cell, in our DFT code (120 atoms): 14 s on 32 vCPUs (Intel Xeon)."]}